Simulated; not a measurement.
{"formula": "NaTlUCl6", "space_group": "P-31c", "property": "Bader charges", "method": {"name": "r²SCAN+U (U = 1 eV on uranium), with Bader's analysis of the density", "program": "our DFT code", "known_error": "In our tests on over 100 crystals, our DFT code's and VASP's mean charges of an element differed by 0.01 e in the median, and by about 0.3 e at most, in perchlorates, where our DFT code's match a calculation with all the electrons."}, "notes": ["A Bader charge is not an oxidation state: in a salt it's usually smaller, and in an alloy it also counts how the atoms share the space.", "Our own script averages the atoms' charges, and gives any maximum of the density on a bond between two like atoms of a non-metal or metalloid to those atoms.", "The values leave out spin–orbit coupling.", "The remaining notes are on the crystal's structure and ground state.", "The ground state's moments on uranium are the spins alone, without the orbital moments that spin–orbit coupling brings. The real moments on uranium, and their order, may be quite different, or they may vanish.", "In our tests on UO₂, CeO₂ and CeF₃, the gap in r²SCAN+U was about 1 to 3 eV too narrow (against the measured gaps in Chen and Kaltsoyannis, J. Phys. Chem. C 126, 11426, 2022; Lukens et al., Chemical Science, 2023; and Itoh et al., Journal of Luminescence, 2009).", "With spin–orbit coupling a gap in r²SCAN+U is usually too narrow, so it needn't be nearer the real one than the gap without.", "r²SCAN+U can choose the wrong magnetic order, or give one to a crystal that really has none."], "caution": "The crystal's structure or ground state is in some doubt; see the notes after the results.", "values": {"mean_charges_e": {"Na": 0.89, "Tl": 0.81, "U": 2.44, "Cl": -0.69}, "mean_basin_volumes_Å3": {"Na": 9.3, "Tl": 34.3, "U": 19.1, "Cl": 36.5}}, "structure": {"cell": {"a": 7.1, "c": 13.579}, "sites": [["Na", "2c", "1/3", "2/3", 0.25], ["Tl", "2b", 0, 0, 0], ["U", "2d", "2/3", "1/3", 0.25], ["Cl", "12i", 0.0177, 0.377, 0.6374]], "relaxed_in": "r²SCAN+U (U = 1 eV on uranium)", "starting_structure": "a calculated one from the Alexandria database"}, "ground_state": {"method": "r²SCAN+U", "program": "our DFT code", "energy_above_hull_meV_per_atom": 3, "magnetic_order": "ferromagnetic", "kind_of_order_is_decided_in_this_method": false}, "notes_on_the_results": {"notes": ["The basins leave out 5% of the cell, where the density is under 0.001 electrons per bohr³.", "The remaining notes are on the crystal's structure and ground state.", "The magnetic order is undecided, since the lowest states are too close to rank with confidence. The spins lie 7.1 Å or more apart and hardly couple, so they would be paramagnetic at all but the lowest temperatures.", "The gap depends on the order: in r²SCAN+U and on the same k-points, another state, with opposed spins and no net moment, has a gap that is 0.06 eV wider."]}, "run_times": {"this_property": ["Our DFT code, r²SCAN+U single point with Bader charges (18 atoms, 75 k-points, spin-polarised): 53 s on 16 vCPUs (Intel Xeon)."]}}